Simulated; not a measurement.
{"formula": "BeZnGe2As4", "space_group": "I-42m", "property": "point defect", "of": {"defect": "Be vacancy"}, "method": {"name": "HSE06 supercell at one k-point, with the atoms held where r²SCAN left them after a search in PBEsol, and corrected for its size", "program": "VASP 6.6.1, with our DFT code for the band gap and the permittivities, and pydefect 0.10.1 for the correction", "known_error": "This sort of defect wasn't checked systematically, but donors' levels deeper than 0.1 eV were 0.3 eV from measured ones on average, and anion vacancies' 0.5 eV; those tests had no host whose gap r²SCAN closes."}, "notes": ["Charges from +2 to −2 were calculated, in a supercell of 48 atoms whose images lie 10.3 Å apart. There, at one mean-value k-point, away from Γ, VASP relaxed 19 defect structures with PBEsol, and then, with r²SCAN, the best at each charge that the defect held. A relaxation stops, often at its first step in the second functional, once it is predicted to gain under 4 meV more in the first or 8 meV in the second, and that gain is counted. One that runs out of steps may have up to 50 meV left. The size correction (after Kumagai and Oba) uses a static permittivity of 12.9 to 13.2 by axis, from our DFT code's perturbation theory with r²SCAN. That functional gives this crystal a direct gap of only 0.35 eV, so the permittivity is a rough one, from a coarse k-mesh that avoids the points of high symmetry."], "caution": "Some of these results are doubtful; see the notes after them.", "structure": {"cell": {"a": 5.536, "c": 10.987}, "sites": [["Be", "2a", 0, 0, 0], ["Zn", "2b", 0, 0, 0.5], ["Ge", "4d", 0, 0.5, 0.25], ["As", "8i", 0.2367, 0.2367, 0.1157]], "relaxed_in": "r²SCAN", "starting_structure": "a calculated one from the Alexandria database"}, "values": {"host_band_gap_eV": 0.46}, "ground_state": {"method": "r²SCAN", "program": "our DFT code", "energy_above_hull_meV_per_atom": 15, "magnetic_order": "none"}, "notes_on_the_results": {"notes": ["VASP then ran HSE06 on four of the defect's structures and on the perfect cell, with the atoms held. Those are the states that were stable in r²SCAN or might become so, and the hybrid hasn't tested any other charge. The valence-band top is the perfect cell's highest level, moved by r²SCAN's step from its k-point to the true top, and the gap of 0.5 eV is HSE06's by our DFT code.", "A carrier is widely spread in the hybrid. In so small a cell its exchange with itself and the size correction then make its level too deep, so that isn't settled. In our tests such acceptors came out 0.15 to 0.35 eV deeper than measured.", "A charge of +2 isn't counted, since its last carriers are probably the band's own, which only so small a cell holds near the defect.", "As the Fermi level rises through the gap, the defect's charge seems to go from +2 to 0, then −1. (+2/0) isn't settled, and came out 0.01 eV above the valence-band top and 0.45 eV below the conduction-band bottom. It takes more than one electron at once, and there the charge +1 lies at most 0.01 eV higher (which is what a free hole adds to the charge of 0), so the size of any negative U isn't known. (0/−1) isn't settled, and came out 0.34 eV above the valence-band top and 0.12 eV below the conduction-band bottom.", "Counting from the valence-band top, the study from r²SCAN's energies, in the same gap, has (0/−1) at 0.15 eV.", "At a charge of −1, with one unpaired electron and 52% of the atoms' spin on two As, its 4 nearest As (at first 2.25 Å away) move about 0.15 Å inwards. At a charge of 0, its 4 nearest As (at first 2.25 Å away) move about 0.15 Å inwards. At a charge of +2, its 4 nearest As (at first 2.25 Å away) move by 0.1 to 0.4 Å inwards, and two As have formed a bond of 2.66 Å.", "At a charge of +2 and 0 a carrier has a wide orbital, which in so small a cell gains up to 0.13 eV too much by exchange with itself, so it may be bound that much less.", "At a charge of 0 or above, the vacancy's holes can bond the anions around it in many ways. So further starting structures brought those anions together, or moved one towards the empty site. The most promising new structures, if any, were also relaxed in r²SCAN, and count where it finds them clearly lower. A still lower one isn't ruled out. That near the valence-band top, and at so high a charge, (+2/0) may not lie in the gap at all, given the error of the correction for the cell's size.", "The closed shell at a charge of −2 didn't come out stable, but may be, since in r²SCAN the size correction and the valence-band top's move to HSE06's come to over two thirds of its level's height.", "In r²SCAN another spin lay about as low at a charge of 0. The hybrid wasn't run with that spin, so such a charge may be more stable than it seems here.", "The remaining notes are on the crystal's structure and ground state.", "In r²SCAN, a gap as narrow as this crystal's is often half the real one, or less."]}, "run_times": {"this_property": ["Our DFT code, r²SCAN single point, 2 runs (8 atoms): 6 s (75 k-points) and 9 s (245 k-points) on 4 vCPUs (AMD EPYC).", "Our DFT code, r²SCAN single point with band energies, 4 runs (8 atoms, 147 k-points): from 8 s (bands at 7 k-points) to 17 s (bands at 90 k-points) on 4 vCPUs (AMD EPYC), summing to 41 s.", "Our DFT code, HSE06 single point with band energies, 2 runs (8 atoms, 5×5×5 k-mesh, bands at 3 k-points): 78 to 80 s each on 16 vCPUs (AMD EPYC).", "Our DFT code, r²SCAN DFPT permittivity and Born charges with their ground state (8 atoms, 75 k-points): 11 min on 4 vCPUs (AMD EPYC).", "Our DFT code, r²SCAN DFPT Γ-point phonons with their ground state (8 atoms, 75 k-points): 7.8 min on 16 vCPUs (AMD EPYC).", "pydefect, finite-size charge corrections, 21 runs: 2 to 4 s each on 4 vCPUs, summing to 57 s.", "Its runs, timed or not, include those on the perfect crystal, and the semilocal search for the defect's structures."]}}